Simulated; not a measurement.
{"formula": "Cu3HfS4", "space_group": "Amm2", "property": "relaxed structure and formation energy", "method": {"name": "r²SCAN", "program": "dft", "known_error": "On compounds other than oxides and halides in our tests, it missed measured formation enthalpies by 0.06 eV per atom and volumes by 1.6% on average. Its competing phases and elements may have used any of our builds. Put on one zero, their energies agreed within 0.13 meV per atom in nine of ten, but about one magnetic run in fifty ended in another state."}, "notes": ["A learned potential took the relaxation's first steps, and DFT finished it. No distortion of lower symmetry was looked for, except any that an order of spins or orbitals brings, so the crystal may be unstable against one.", "The values with spin–orbit coupling rest on a further run, with no atom moved. All the others leave it out.", "The hull is built from a list of measured and predicted phases of these elements, in the same method. Most of those were relaxed by a learned potential and then loosely by DFT, which in a few left the potential's cell as it was.", "In our tests the cohesive energies of 22 transition metals missed by 0.4 eV per atom on average, and a compound carries its elements' errors in proportion.", "The states at the Fermi level are averaged over about 0.1 eV.", "A label such as Cu1 counts that element's sites, in the structure's order.", "The formation energy is relative to fcc Cu, hcp Hf and orthorhombic S₈.", "Our list of phases has no other structure of this formula, so none was compared."], "values": {"formation_energy_eV_per_atom": -0.803, "energy_above_hull_meV_per_atom": 43, "cohesive_energy_eV_per_atom": 4.54, "band_gap_eV": 0.0, "states_at_fermi_level_per_eV_per_atom": 0.5, "unenhanced_sommerfeld_coefficient_mJ_per_K2_per_mol_of_atoms": 1.17, "density_g_per_cm3": 5.77, "volume_Å3_per_atom": 17.88, "magnetic_order": "none", "formation_energy_with_spin_orbit_eV_per_atom": -0.801, "band_gap_with_spin_orbit_eV": 0.0, "states_at_fermi_level_with_spin_orbit_per_eV_per_atom": 0.5, "dimensions_of_bonding": 3, "is_polar": true, "nearest_neighbours_Å": {"Cu–S": 2.24, "Hf–S": 2.49}, "neighbours": {"Cu1": "4 S (2 at 2.26 and 2 at 2.27 Å) and 1 Hf at 3.18 Å [CuS₄ tetrahedron, angles 99 to 112°]", "Cu2": "4 S (2 at 2.24, 1 at 2.32 and 1 at 2.51 Å) and 2 Hf at 3.34 Å [CuS₄ tetrahedron, uneven bonds, angles 98 to 127°]", "Hf": "6 S (2 at 2.49, 2 at 2.55 and 2 at 2.65 Å), 5 Cu (1 at 3.18 and 4 at 3.34 Å) and 2 Hf at 3.72 Å [HfS₆ octahedron]", "S1": "2 Cu at 2.32 Å (99° apart) and 2 Hf at 2.55 Å", "S2": "4 Cu (2 at 2.27 and 2 at 2.51 Å) and 2 Hf at 2.65 Å", "S3": "3 Cu (2 at 2.24 and 1 at 2.26 Å) and 1 Hf at 2.49 Å"}, "shortest_distances_of_other_pairs_Å": {"Cu–Cu": 3.52}, "lowest_mixture_of_other_formulas": [{"formula": "Cu4Hf7S16", "space_group": "R3m", "share_of_atoms": 0.482, "formation_energy_eV_per_atom": -1.464, "structure_is_by_analogy": true}, {"formula": "Cu3S2", "space_group": "P-42_1m", "share_of_atoms": 0.446, "formation_energy_eV_per_atom": -0.267, "structure_is_by_analogy": true}, {"formula": "CuS", "space_group": "R-3m", "share_of_atoms": 0.071, "formation_energy_eV_per_atom": -0.293, "structure_is_from": "our own calculations"}], "energy_above_that_mixture_meV_per_atom": 43}, "structure": {"cell": {"a": 3.723, "b": 8.407, "c": 9.138}, "sites": [["Cu", "2a", 0, 0, 0], ["Cu", "4e", 0.5, 0.2095, 0.2969], ["Hf", "2a", 0, 0, 0.6523], ["S", "2b", 0.5, 0, 0.4617], ["S", "2b", 0.5, 0, 0.858], ["S", "4d", 0, 0.2042, 0.1605]], "relaxed_in": "r²SCAN", "before_relaxation": {"source": "a calculated one from the Alexandria database", "space_group": "Amm2", "cell": {"a": 3.748, "b": 8.429, "c": 9.198}, "sites": [["Cu", "2a", 0, 0, 0], ["Cu", "4e", 0.5, 0.2094, 0.2985], ["Hf", "2a", 0, 0, 0.6557], ["S", "2b", 0.5, 0, 0.4651], ["S", "2b", 0.5, 0, 0.8596], ["S", "4d", 0, 0.2041, 0.1621]]}}, "notes_on_the_results": {"notes": ["Through its 4 S, Cu1 shares an edge with 1 Hf, and corners with 10 Cu (Cu–S–Cu 97 to 112°) and 4 Hf. Through its 4 S, Cu2 shares edges with 2 Hf, and corners with 8 Cu (Cu–S–Cu 97 to 154°) and 2 Hf. Through its 6 S, Hf shares edges with 5 Cu and 2 Hf, and corners with 8 Cu.", "The CuS in the mixture lies 8 meV per atom below a measured form, which is in space group P6_3/mmc (COD 9009723).", "The relaxed crystal is itself among the listed phases, one from Alexandria.", "No lower state came from starting with parallel or opposed spins."]}, "run_times": {"relaxation_and_ground_state": ["The learned potential PET-MAD, first guess at the structure, which DFT may not use (8 atoms): 13 s on 4 vCPUs (AMD EPYC).", "r²SCAN single point, 13 runs: from 12 s (8 atoms, 64 k-points, spin-polarised) to 3.4 min (16 atoms, 128 k-points, spin-polarised, light settings) on 4 vCPUs, summing to 9.3 min.", "r²SCAN relaxation (8 atoms, 252 k-points, 6 steps): 28 s on 4 vCPUs (Intel Xeon 6975P-C).", "r²SCAN single point with band energies (8 atoms, 300 k-points, bands at 262 k-points): 12 s on 16 vCPUs (AMD EPYC).", "r²SCAN single point with density of states (8 atoms, 128 k-points, 1,024-point k-mesh for the density of states): 28 s on 4 vCPUs (AMD EPYC).", "r²SCAN+SOC single point with density of states (8 atoms, 128 k-points, 1,024-point k-mesh for the density of states): 26 s on 16 vCPUs (AMD EPYC).", "Together these used 52 vCPU-minutes."]}}